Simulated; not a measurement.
{"formula": "Y4PdO7", "space_group": "P-1", "property": "band gap", "method": {"name": "HSE06, without phonons or spin–orbit coupling, but for the values that name the coupling", "program": "dft", "known_error": "We have no test on such crystals, and in our tests on nine compounds of Pd, Pt or Ir without moments, none an oxide, fluoride or chloride, HSE06 missed the measured gap by 0.3 eV on average, either way."}, "notes": ["If this gap lies between the filled and the empty d levels of Pd, excitations within that shell can absorb light far below it.", "Coordinates of k are in the reciprocal axes of the conventional cell."], "values": {"band_gap_eV": 2.98, "gap_type": "indirect", "valence_top_at": "Γ", "conduction_bottom_at": "zone-boundary point k = (0, 0.5, 0)", "least_direct_gap_eV": 3.02, "least_direct_gap_at": "zone-boundary point k = (0, 0.5, 0)", "band_gap_with_spin_orbit_eV": 2.95}, "structure": {"cell": {"a": 6.7, "b": 7.041, "c": 7.697, "alpha": 68.47, "beta": 71.49, "gamma": 84.56}, "sites": [["Y", "2i", 0.2095, 0.6226, 0.2867], ["Y", "2i", 0.2088, 0.6013, 0.7684], ["Y", "2i", 0.337, 0.1746, 0.1191], ["Y", "2i", 0.368, 0.1426, 0.6453], ["Pd", "1a", 0, 0, 0], ["Pd", "1b", 0, 0, 0.5], ["O", "2i", 0.0598, 0.9251, 0.759], ["O", "2i", 0.151, 0.4086, 0.5979], ["O", "2i", 0.1583, 0.4624, 0.1001], ["O", "2i", 0.2633, 0.8523, 0.412], ["O", "2i", 0.3018, 0.9291, 0.9949], ["O", "2i", 0.4388, 0.3464, 0.797], ["O", "2i", 0.4928, 0.2069, 0.3254]], "relaxed_in": "r²SCAN", "starting_structure": "a guess, made by putting other elements into another crystal's structure, and relaxing or resizing it with learned potentials"}, "ground_state": {"method": "r²SCAN", "program": "dft", "energy_above_hull_meV_per_atom": 20, "band_gap_eV": 1.55, "magnetic_order": "none"}, "notes_on_the_results": {"notes": ["The gap with spin–orbit coupling is HSE06's, less the 0.03 eV that the coupling takes from the gap in r²SCAN on this structure."]}, "run_times": {"this_property": ["HSE06 single point with band energies (24 atoms, 36 k-points, bands at 7 k-points): 37 s on 16 vCPUs (AMD EPYC).", "r²SCAN+SOC single point with band energies (24 atoms, 36 k-points, with a search for the band edges over many further k-points): 24 s on 16 vCPUs (AMD EPYC).", "Together these used 16 vCPU-minutes.", "Of these, the runs added for a study of the band edges with spin–orbit coupling (methods run: r²SCAN+SOC) used 6.4 vCPU-minutes.", "A calculation may also rest on runs that weren't added for it."]}}